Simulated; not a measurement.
{"formula": "SnBrCl", "space_group": "Pnma", "property": "large polarons", "method": {"name": "r²SCAN+rVV10, by Fröhlich's model and Feynman's solution of it, from the band masses, the Born charges and the vibrations at Γ, with the response to a field in r²SCAN", "program": "dft", "known_error": "In our tests on six simple semiconductors and halides, the electrons' coupling lay within 20% of the value that follows from measurements in five (listed by Devreese, arXiv:cond-mat/0004497) and was half of it in CuCl (whose measured phonon we took from memory), and holes, edges of d or f bands and compounds of Pb, Bi or Po weren't tested."}, "notes": ["Spin–orbit coupling is left out. Where an edge is made of the levels of Sn or Br, other than s levels, it can change that carrier's mass severalfold, and the other values change with the mass.", "Masses are in electron masses, at the polar phonons' energy from each band edge, and α is the Fröhlich coupling. The model leaves out short-range forces, which can trap a carrier whatever its α.", "Here k is in the reciprocal vectors of the cell that is given.", "The remaining notes are on the crystal's structure and ground state.", "The gap of a halide in r²SCAN+rVV10 is typically 25 to 35% too narrow, by our tests."], "caution": "Some of these results are doubtful; see the notes after them.", "structure": {"cell": {"a": 8.3, "b": 4.18, "c": 9.817}, "sites": [["Sn", "4c", 0.1406, 0.25, 0.162], ["Br", "4c", -0.0038, 0.25, 0.6736], ["Cl", "4c", 0.3489, 0.25, 0.445]], "relaxed_in": "r²SCAN+rVV10", "starting_structure": "a calculated one from the Materials Cloud three-dimensional crystals database, as copied in the data set Massive Atomic Diversity"}, "values": {"electron_frohlich_coupling": 4.07, "electron_polaron_binding_meV": 86, "electron_polaron_mass_m_e": null, "hole_frohlich_coupling": null, "hole_polaron_binding_meV": null, "hole_polaron_mass_m_e": null, "mean_longitudinal_polar_phonon_meV": 20}, "ground_state": {"method": "r²SCAN+rVV10", "program": "dft", "energy_above_hull_meV_per_atom": 0, "magnetic_order": "none"}, "notes_on_the_results": {"notes": ["ε∞ is 5.16 and ε₀ is 40.0, and 1/ε∞ − 1/ε₀, as a mean over directions, is 0.162. The longitudinal polar modes that screen most lie between 11 and 30 meV.", "Electrons, at a point near k = (0, 0, 0.36): the conductivity mass is 0.67, and α uses ⟨√m⟩² = 0.91. Summed over the polar modes, α is 4.07, and with a mean phonon of 20 meV the length √(ħ/2mω) is 14.5 Å. The polaron is bound by 85.8 meV, and its mass is 4.3. With the band's anisotropy, the coupling is taken to add to the polaron's mass as α = 5.88 would in a round band. By direction and band, the masses run from about 0.27 to 3.7 or more, so one mass stands for them only roughly. The polaron's mass counts as no value, since at so strong a coupling it rises steeply with any error in α, and the carrier may trap itself.", "Holes, at the zone-boundary point k = (0, 0.5, 0.5): the conductivity mass is 0.75, and α uses ⟨√m⟩² = 0.77, over 2 bands. Summed over the polar modes, α is 3.74, and with a mean phonon of 20 meV the length √(ħ/2mω) is 15.6 Å. The polaron is bound by 80.6 meV, and its mass is 1.8. The bands' mixing, which is left out, would make the polaron heavier. None of these numbers for the holes counts as a value, since in r²SCAN+rVV10 another valley at a point near k = (0, 0, 0.36), or a flat stretch of the band, lies within 0.05 eV of their edge, and the model leaves that out."]}, "run_times": {"this_property": ["r²SCAN+rVV10 finite-difference Γ-point phonons with their ground state (12 atoms, 60 k-points): 58 s on 16 vCPUs (AMD EPYC).", "r²SCAN DFPT permittivity and Born charges with their ground state (12 atoms, 60 k-points, further k-points of its own for the field's response): 76 s on 4 vCPUs (Intel Xeon Platinum 8488C).", "r²SCAN+rVV10 single point with band energies, 2 runs (12 atoms, 36 k-points): 7 s (bands at 56 k-points) and 8 s (bands at 106 k-points) on 16 vCPUs (AMD EPYC).", "r²SCAN+rVV10 single point with band energies, 3 runs (12 atoms, 36 k-points): from 5 s (bands at 1 k-point) to 11 s (bands at 14 k-points) on 4 vCPUs (AMD EPYC), summing to 22 s.", "Together these used 26 vCPU-minutes."]}}